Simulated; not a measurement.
{"material": "I4/m Ta₄N₅(001) on Im-3m Mo(100)", "family": "joints between two conductors", "design": {"substrate": "Mo", "film": "Ta4N5", "fit": 1}, "method": "One abrupt interface between two stoichiometric slabs in vacuum, at 0 K, with the film strained to the substrate. Indices are on the axes of each space group's standard setting. Each crystal was relaxed beforehand in r²SCAN+rVV10 in VASP. The learned potential PET-MAD ranked its faces and endings, and with D3 chose the arrangement, and but for magnetic metals and some other magnets set the film's thinning and inner displacements and each slab's far face, which DFT holds as they are. r²SCAN+rVV10 in our DFT code (PAW, 480 eV, dipole correction) relaxed up to 6 Å on each side of the interface, and the same atoms of each slab alone, for up to three pairs of endings. The values are those of the pair with the highest work of separation less the cost of its two cuts, which is the potential's less what the bare slabs gain in DFT.", "check_against_measurements": {"summary": "The works were compared with published values for 30 pairs. The 6 pairs of solid elements, whose values rest on estimated surface energies, were 0.27 J/m² off (root mean square), but the 24 of a metal on a carbide, nitride or boride, mostly measured as liquid drops and then raised by 28% (the median by which the solid metals' calculated surface energies exceed their liquids' measured surface tensions), were 1.3 J/m² too high on average, and their differences hardly beat predicting none (1.15 against 1.26 J/m²). The work functions of 41 faces, nearly all of elements, were 0.31 eV off, and 0.11 eV too low on average. Works between other compounds, and the distance, are unchecked. About a fifth of the library was added after this comparison: most of its magnets, ordered alloys and semimetals, every crystal of over 24 atoms, and those with Pr, Nd or a noble gas.", "properties": {"work of separation": {"bar": "missed, with an error in a change of 1.18 J/m², against a bar of 0.45 and 1.44 for predicting no change", "least_change_taken_as_resolved": "1.45 J/m²"}, "contact potential": {"bar": "missed, with an error in a change of 0.41 eV, against a bar of 0.30 and 0.82 for predicting no change", "least_change_taken_as_resolved": "0.45 eV"}}}, "warnings": ["Nothing tests how far the two crystals would react in time, or whether this interface could be grown. Other faces, endings or oxygen contents can give very different values."], "substrate": {"formula": "Mo", "space_group": "Im-3m", "lattice_lengths_A": [3.149, 3.149, 3.149], "face": "(100)", "cells_in_the_ending": 1, "outer_planes_before_relaxing": "Mo, Mo at 1.6 Å", "bare_work_function_eV": 3.89}, "film": {"formula": "Ta4N5", "space_group": "I4/m", "lattice_lengths_A": [6.849, 6.849, 4.263], "face": "(001)", "cells_in_the_ending": 1, "outer_planes_before_relaxing": "Ta₄N₅, Ta₄N₅ at 2.1 Å", "on_the_relaxed_bare_face": "each element's outermost atom lies at a depth of 0.0 Å for N and 0.3 Å for Ta", "note": "The lattice lengths are the unstrained crystal's, and the bare levels the strained film's.", "bare_work_function_eV": 2.87}, "fit": "1 cell of Ta₄N₅(001) on 5 of Mo(100), with [010] along [02-1], in 49.6 Å² and 94 atoms; the film is strained by +2.8% and +2.8% in the plane and −1.4% along its normal", "values": {"work_of_separation_J_per_m2": 5.52, "shortest_distance_across_A": 2.04, "contact_potential_eV": -1.03}, "standard_errors": {}, "definitions": {"work_of_separation_J_per_m2": "The energy to part the interface into two relaxed slabs, with the film still strained.", "shortest_distance_across_A": "The shortest distance between an atom of the substrate and one of the film.", "contact_potential_eV": "The film's work function less the substrate's, on the bare faces that join."}, "search": ["the learned potential PET-MAD, with D3's dispersion, relaxed 32 placings, and has a work of separation of 5.38 J/m² for this one", "Ta₄N₅ ends, before relaxing and in one cell of its face, in Ta₄N₅, Ta₄N₅ at 2.1 Å"], "other_endings": [], "bonding": "shortest distance across 2.04 Å (N–Mo, the film's atom first); contacts within 1.17 times their covalent radii and 0.7 Å of both atoms' shortest: N–Mo 10.1 per nm² at 2.04–2.16 Å, Ta–Mo 8.1 per nm² at 3.36 Å", "structure": {"cell_A": [[3.149, 6.298, 0.0], [-6.298, 3.149, 0.0], [0.0, 0.0, 38.4]], "symbols": "Mo Mo Mo Mo Mo Mo Mo Mo Mo Mo Mo Mo Mo Mo Mo Mo Mo Mo Mo Mo Mo Mo Mo Mo Mo Mo Mo Mo Mo Mo Mo Mo Mo Mo Mo Mo Mo Mo Mo Mo Ta Ta Ta Ta N N N N N Ta Ta Ta Ta N N N N N Ta Ta Ta Ta N N N N N Ta Ta Ta Ta N N N N N Ta Ta Ta Ta N N N N N Ta Ta Ta Ta N N N N N", "substrate_atoms": 40, "positions_from_the_learned_potential_A": [[-1.56, 4.73, 7.51], [-3.15, 3.15, 8.86], [-1.57, 4.72, 10.52], [-3.15, 3.15, 12.06], [-1.58, 4.72, 13.66], [-3.16, 3.15, 15.18], [-1.57, 4.72, 16.82], [-3.16, 3.15, 18.32], [-1.56, 7.88, 7.51], [-3.15, 6.3, 8.86], [-1.57, 7.87, 10.52], [-3.15, 6.3, 12.06], [-1.57, 7.87, 13.66], [-3.15, 6.3, 15.19], [-1.57, 7.88, 16.82], [-3.16, 6.3, 18.27], [-4.71, 4.73, 7.51], [-6.29, 3.15, 8.86], [-4.72, 4.72, 10.52], [0.0, 0.0, 12.06], [-4.73, 4.73, 13.66], [0.0, 0.01, 15.18], [-4.73, 4.72, 16.82], [0.0, 0.01, 18.32], [1.58, 4.73, 7.51], [0.0, 3.15, 8.86], [1.58, 4.72, 10.52], [0.0, 3.15, 12.06], [1.57, 4.73, 13.66], [-0.01, 3.16, 15.18], [1.56, 4.73, 16.82], [-0.01, 3.16, 18.32], [-1.56, 1.58, 7.51], [0.0, 6.3, 8.86], [-1.57, 1.58, 10.52], [0.0, 6.3, 12.06], [-1.58, 1.58, 13.66], [0.0, 6.3, 15.18], [-1.58, 1.58, 16.82], [-0.0, 6.3, 18.32], [-3.08, 3.24, 30.62], [3.09, 6.22, 30.62], [-0.07, 6.38, 30.62], [0.08, 3.08, 30.62], [-1.57, 1.59, 30.89], [-4.79, 4.6, 30.86], [-1.49, 8.01, 30.86], [-1.44, 4.65, 30.85], [1.45, 4.81, 30.86], [1.72, 4.64, 28.68], [-1.72, 4.83, 28.68], [-4.63, 4.87, 28.68], [-1.67, 7.74, 28.68], [-3.15, 6.31, 28.64], [0.01, 6.27, 28.67], [-0.01, 3.2, 28.68], [-6.25, 3.17, 28.67], [-3.19, 3.15, 28.67], [-2.99, 3.14, 26.56], [3.0, 6.33, 26.57], [0.02, 6.46, 26.56], [-0.03, 3.01, 26.56], [-1.57, 1.58, 26.54], [-4.75, 4.61, 26.57], [-1.54, 8.02, 26.57], [-1.44, 4.71, 26.57], [1.45, 4.76, 26.57], [1.73, 4.67, 24.48], [-1.73, 4.8, 24.47], [-4.66, 4.88, 24.47], [-1.64, 7.73, 24.47], [-3.15, 6.3, 24.48], [-0.02, 6.2, 24.48], [0.02, 3.27, 24.48], [-6.19, 3.15, 24.48], [-3.25, 3.17, 24.48], [-3.0, 3.1, 22.4], [3.0, 6.36, 22.4], [0.05, 6.44, 22.4], [-0.06, 3.02, 22.4], [-1.58, 1.58, 22.47], [-4.77, 4.63, 22.36], [-1.53, 7.98, 22.36], [-1.47, 4.69, 22.36], [1.47, 4.77, 22.36], [1.64, 4.74, 20.18], [-1.64, 4.72, 20.18], [-4.74, 4.79, 20.18], [-1.57, 7.81, 20.18], [-3.15, 6.3, 20.4], [-0.04, 6.24, 20.36], [0.03, 3.22, 20.36], [-3.09, 9.42, 20.36], [-3.21, 3.19, 20.36]], "relaxed_positions_A": [[-1.56, 4.73, 7.51], [-3.15, 3.15, 8.86], [-1.57, 4.72, 10.52], [-3.15, 3.15, 12.06], [-1.58, 4.72, 13.67], [-3.15, 3.14, 15.18], [-1.57, 4.73, 16.83], [-3.17, 3.15, 18.29], [-1.56, 7.88, 7.51], [-3.15, 6.3, 8.86], [-1.57, 7.87, 10.52], [-3.15, 6.3, 12.06], [-1.57, 7.87, 13.67], [-3.15, 6.3, 15.18], [-1.58, 7.88, 16.83], [-3.15, 6.3, 18.25], [-4.71, 4.73, 7.51], [-6.29, 3.15, 8.86], [-4.72, 4.72, 10.52], [0.0, 0.0, 12.06], [-4.72, 4.73, 13.67], [0.0, 0.01, 15.18], [-4.72, 4.72, 16.83], [0.02, 0.0, 18.29], [1.58, 4.73, 7.51], [0.0, 3.15, 8.86], [1.58, 4.72, 10.52], [0.0, 3.15, 12.06], [1.58, 4.72, 13.67], [-0.01, 3.15, 15.18], [1.56, 4.72, 16.83], [-0.0, 3.17, 18.29], [-1.56, 1.58, 7.51], [0.0, 6.3, 8.86], [-1.57, 1.58, 10.52], [0.0, 6.3, 12.06], [-1.57, 1.58, 13.68], [0.01, 6.29, 15.18], [-1.58, 1.58, 16.83], [0.0, 6.28, 18.29], [-3.08, 3.24, 30.63], [3.09, 6.21, 30.63], [-0.07, 6.38, 30.63], [0.07, 3.07, 30.63], [-1.58, 1.58, 30.9], [-4.79, 4.59, 30.87], [-1.5, 8.0, 30.87], [-1.44, 4.65, 30.86], [1.44, 4.8, 30.87], [1.72, 4.63, 28.69], [-1.72, 4.82, 28.69], [-4.63, 4.86, 28.69], [-1.67, 7.73, 28.69], [-3.15, 6.3, 28.65], [0.01, 6.26, 28.69], [-0.01, 3.19, 28.69], [-6.26, 3.16, 28.69], [-3.19, 3.14, 28.68], [-3.0, 3.13, 26.58], [2.99, 6.32, 26.58], [0.02, 6.45, 26.57], [-0.03, 3.0, 26.58], [-1.58, 1.58, 26.56], [-4.76, 4.6, 26.58], [-1.55, 8.01, 26.58], [-1.44, 4.7, 26.58], [1.44, 4.75, 26.58], [1.72, 4.69, 24.45], [-1.73, 4.77, 24.45], [-4.69, 4.88, 24.45], [-1.61, 7.72, 24.45], [-3.15, 6.3, 24.47], [-0.01, 6.19, 24.49], [0.01, 3.26, 24.49], [-6.19, 3.14, 24.49], [-3.26, 3.16, 24.49], [-3.03, 3.1, 22.37], [3.03, 6.36, 22.37], [0.05, 6.42, 22.37], [-0.05, 3.03, 22.37], [-1.58, 1.58, 22.42], [-4.75, 4.62, 22.35], [-1.55, 7.98, 22.35], [-1.47, 4.7, 22.35], [1.47, 4.75, 22.35], [1.66, 4.69, 20.18], [-1.67, 4.76, 20.18], [-4.69, 4.81, 20.19], [-1.61, 7.78, 20.18], [-3.15, 6.3, 20.41], [-0.01, 6.25, 20.33], [0.01, 3.2, 20.33], [-3.1, 9.44, 20.33], [-3.2, 3.16, 20.33]], "largest_force_eV_per_A": 0.011}, "run_times": ["structure search with the learned potential PET-MAD and D3 (94 atoms): 146 s on 16 vCPUs (AMD EPYC).", "r²SCAN+rVV10 relaxation of a slab in our DFT code, 3 runs (40 to 94 atoms): 23 to 134 s each on 16 vCPUs (AMD EPYC).", "r²SCAN+rVV10 single point of a slab in our DFT code, 3 runs (40 to 94 atoms): 23 to 216 s each on 16 vCPUs (AMD EPYC)."]}